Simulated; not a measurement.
{"formula": "RbNaPuS3", "space_group": "P2_1/m", "property": "magnetic ordering temperature, exchange couplings and magnons", "method": {"name": "r²SCAN+rVV10 fit to collinear orders' energies, with a classical Monte Carlo", "program": "The DFT code and UppASD 6.0.2", "known_error": "Our tests had too few crystals with such spins to give its error."}, "notes": ["These values belong to the calculated collinear order, which may well not be the real one, and another order would have others.", "The couplings are from the energies of collinear orders, with the relaxed crystal held. 14 runs were made, in cells of up to 24 atoms. The k-meshes have 30 to 60 points.", "The Curie–Weiss temperature is much rougher than an ordering temperature, and can have the wrong sign where couplings compete.", "With the same couplings, quantum spins S would have mean-field and Curie–Weiss temperatures (S + 1)/S times as large as these classical ones.", "The remaining notes are on the crystal's structure and ground state.", "A partly filled 5f shell has several states in r²SCAN, and a calculation can end in one that is up to 0.1 eV per atom above the lowest, with another gap and another ranking of the magnetic orders.", "r²SCAN puts the filled 5f levels of plutonium too high and the empty ones too low, so the real gap may be much wider than r²SCAN's.", "r²SCAN+rVV10 can choose the wrong magnetic order, or give one to a crystal that really has none."], "caution": "Some of these results are doubtful; see the notes after them.", "structure": {"cell": {"a": 8.057, "b": 4.099, "c": 9.822, "beta": 89.83}, "sites": [["Rb", "2e", 0.0643, 0.25, 0.3272], ["Na", "2e", 0.7078, 0.25, 0.0073], ["Pu", "2e", 0.4316, 0.25, 0.6775], ["S", "2e", 0.1731, 0.25, 0.8273], ["S", "2e", 0.4263, 0.25, 0.1841], ["S", "2e", 0.6877, 0.25, 0.4854]], "relaxed_in": "r²SCAN+rVV10", "starting_structure": "a calculated one from the Alexandria database"}, "values": {"curie_temperature_K": null}, "ground_state": {"method": "r²SCAN+rVV10", "program": "dft", "energy_above_hull_meV_per_atom": 51, "magnetic_order": "ferromagnetic", "kind_of_order_is_decided_in_this_method": false}, "notes_on_the_results": {"notes": ["Because of the f moments of Pu, none of the figures below is given as a value.", "They are fitted to E = −Σ J e·e over pairs of unit vectors, so a positive J favours parallel spins. There are 5 couplings, out to 8.1 Å, which take in those of longer bonds. Of the couplings, 1 is too small to tell from none, and taken as none. The fit has no separate term for one bond within that reach, at 7.15 Å, so its coupling is either missing or taken in by others. The model lacks a coupling between spins two steps apart along a row of neighbours, at 8.2 Å, which no order in a merely doubled cell can show. The fit misses the energies by 0.06 meV per spin, where those energies span 24 meV per spin. The spins are Pu 4.0 μB, by the orders' net moments. Spin–orbit coupling is left out, and the functional describes the f moments of Pu badly, so what follows may be far from the truth.", "The chief couplings in meV, each with the first atom's number of such neighbours: Pu–Pu −1.5 (2 at 4.10 Å), +11.7 (2 at 4.19 Å), +0.26 (2 at 6.75 Å), +0.05 (2 at 8.05 Å).", "All of one atom's couplings add up to: Pu +20.9 meV.", "In the model this order is stable against every small turn, so no spiral, canting or other order lies lower. But the coupling that the model lacks, two steps along a row, can turn such an order into a spiral, and usually lowers the ordering temperature. So a spiral isn't ruled out for the crystal.", "In a classical Monte Carlo (UppASD) it orders at 14 K, against 81 K in mean field. In one direction its order has next to no stiffness, since its layers or chains are hardly coupled or since couplings cancel, and a lone layer or chain of such spins never quite orders. So the Monte Carlo's figure is only an estimate: the temperature at which the order spreads across the finite sample that was simulated, or across one of its layers. Whether and where the real crystal orders would depend on its anisotropy and on quantum fluctuations, which are left out. The Curie–Weiss temperature is +81 K for these classical spins.", "Magnons, by UppASD's linear spin-wave theory without anisotropy: their band is 24 meV wide, and the stiffness D of ħω = Dq² is 6.1 meV Å², the geometric mean of three principal values that run from 1.5 to 12. That is an exchange stiffness A of 0.06 pJ/m.", "The remaining notes are on the crystal's structure and ground state.", "The ground state's moments on plutonium are the spins alone, without the orbital moments that spin–orbit coupling brings. The real moments on plutonium, and their order, may be quite different, or they may vanish.", "The magnetic order is undecided, since the lowest states are too close to rank with confidence."]}, "run_times": {"this_property": ["r²SCAN+rVV10 single point, 14 runs (spin-polarised): from 66 s to 2.7 min (both of those: 24 atoms, 36 k-points) on 16 vCPUs, summing to 26 min.", "UppASD, classical Heisenberg Monte Carlo temperature scan with the model's ground state and spin waves (2 spins and 8 couplings per cell, supercells of some thousands of spins): 37 s on 16 vCPUs (AMD EPYC).", "Together these used 7.1 vCPU-hours."]}}